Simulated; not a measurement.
{"formula": "Sr3Si4P6", "space_group": "P2_1/m", "property": "surface energy and band edges", "of": {"face": "(0 0 1)", "termination": "2 P, with Sr at 0.74 Å beneath it as cut"}, "method": {"name": "r²SCAN on a slab, with HSE06 for the band edges that are marked so", "program": "dft", "known_error": "In our tests on ten faces, ionisation energies were on average 0.4 eV off in HSE06 and 0.8 in r²SCAN, and up to 1.1 and 1.7 too low (MgO), and seven faces' affinities 0.3 and 0.4 eV off on average, and up to 0.9 and 1.2; the surface energy is untested."}, "notes": ["The cut breaks 15.0 Sr–P (3.01 to 3.14 Å) bonds per nm², for the two new faces together.", "The slab is bare and stoichiometric. A learned potential (PET-OMat) chose its cut and starting positions, from which r²SCAN relaxed it, with its middle held. A reconstruction may have been missed."], "structure": {"cell": {"a": 7.423, "b": 7.205, "c": 11.153, "beta": 99.62}, "sites": [["Sr", "2e", 0.0025, 0.25, 0.0119], ["Sr", "2e", 0.4143, 0.25, 0.6546], ["Sr", "2e", 0.9087, 0.25, 0.6413], ["Si", "2e", 0.3217, 0.25, 0.3054], ["Si", "2e", 0.8312, 0.25, 0.3061], ["Si", "4f", 0.4765, 0.5773, 0.9067], ["P", "2e", 0.1083, 0.25, 0.428], ["P", "2e", 0.6049, 0.25, 0.4237], ["P", "4f", 0.1957, 0.0011, 0.8151], ["P", "4f", 0.2879, 0.5009, 0.1842]], "relaxed_in": "r²SCAN", "starting_structure": "a guess, made by putting other elements into another crystal's structure, and relaxing or resizing it with learned potentials", "slab": {"atoms": 52, "thickness_A": 22.0, "surface_cell": {"a": 7.2, "b": 7.42, "gamma": 90.0}}}, "values": {"surface_energy_J_per_m2": 0.75, "ionisation_energy_eV": 4.66, "electron_affinity_eV": 3.86, "ionisation_energy_hse06_eV": 4.9, "electron_affinity_hse06_eV": 3.71, "gap_at_face_eV": 0.8, "tensile_surface_stress_averaged_over_directions_N_per_m": 1.0, "outer_atoms_move_out_from_slab_middle_A": {"P": 0.09}}, "ground_state": {"method": "r²SCAN", "program": "dft", "energy_above_hull_meV_per_atom": 3, "magnetic_order": "none"}, "notes_on_the_results": {"notes": ["The remaining notes are on the crystal's structure and ground state.", "At its size, the gap in r²SCAN is typically 20 to 40% too narrow, by our tests, and can be under half the real one."]}, "run_times": {"this_property": ["The learned potential PET-OMat, first guess at the structure, which DFT may not use (26 atoms): 11 s on 4 vCPUs (AMD EPYC).", "The learned potential PET-OMat, screening and relaxations of candidate slabs, 4 runs: from 72 s (at most 128 atoms, 1 face) to 9.6 min (at most 128 atoms, 13 faces) on 16 vCPUs (AMD EPYC), summing to 15 min.", "r²SCAN relaxation in a fixed cell, 7 runs (cell with vacuum): from 13 s (26 atoms, 12 k-points, 4 steps) to 90 s (78 atoms, 15 k-points, 7 steps) on 16 vCPUs (AMD EPYC), summing to 5.5 min.", "r²SCAN single point, 11 runs: from 11 s (26 atoms, 16 k-points, cell with vacuum) to 2.2 min (78 atoms, 40 k-points, cell with vacuum) on 16 vCPUs (AMD EPYC), summing to 7.0 min.", "r²SCAN single point (26 atoms, 9 k-points, cell with vacuum): 15 s on 4 vCPUs (AMD EPYC).", "HSE06 single point with band energies (26 atoms, 24 k-points, bands at 5 k-points): 22 s on 32 vCPUs (AMD EPYC).", "r²SCAN single point with band energies (26 atoms, 24 k-points, bands at 1 k-point): 15 s on 4 vCPUs (AMD EPYC).", "r²SCAN single point with band energies, 3 runs: from 10 s (26 atoms, 32 k-points, bands at 1 k-point) to 74 s (78 atoms, 12 k-points, bands at 14 k-points, cell with vacuum) on 16 vCPUs (AMD EPYC), summing to 2.2 min.", "HSE06 single point, 3 runs (cell with vacuum): from 30 s (26 atoms, 9 k-points) to 2.3 min (52 atoms, 6 k-points) on 16 vCPUs (AMD EPYC), summing to 5.0 min.", "Together these used 9.6 vCPU-hours.", "These runs were for 3 cuts of its faces together."]}}